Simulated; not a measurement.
{"material": "amorphous Al₀.₇Sc₀.₃O₁.₂₉N₀.₁₄ on Ga₂AsP", "family": "amorphous insulators on silicon, germanium and other cubic channels", "design": {"channel": "Ga2AsP", "host": "Al", "guest": "Sc", "share": 0.3, "nitrogen": 0.1}, "what": "one cell of amorphous Al₀.₇Sc₀.₃O₁.₂₉N₀.₁₄", "formula": "Al34Sc15N7O63", "method": "Quenched from the melt with the learned potential PET-MAD, which also gave the vibrations, and relaxed with its cell in r²SCAN (our DFT code). The gap with vibrations is from one snapshot, so its difference from the gap at rest is noisy. A gap is at Γ. It passes over one filled level for every 20 anions, and up to as many empty ones that are spread over fewer than ten atoms. Our DFT code is version 0.2.0, and VASP is version 6.6.1, in our patched build r10. PET-MAD gives forces in two ways, as the gradient of its energy and by a quicker direct prediction, which needn't agree with it. This cell was quenched with the gradient, and the glasses in the method's own check against measurements with the direct forces. The optical permittivity is from r²SCAN in VASP.", "check_against_measurements": {"summary": "This method failed its check, against internal photoemission from one group on 12 channels and photoemission from seven groups on silicon. Between channels, a change in the insulator's conduction edge over the channel's valence edge was 0.68 eV off (root mean square), where 0.5 was allowed and predicting no change gives 0.70. A change of insulator was 0.69 eV off for electrons, against 0.64, and 0.87 for holes, against 0.92. Without silica, both were about twice as far off as predicting no change. Against internal photoemission, the conduction edges of insulators other than silica lay 0.5 eV too low on silicon, on average, and 0.5 eV too high on germanium. Barriers for holes were 0.7 eV too high on average, and Al₂O₃'s and HfO₂'s on silicon 0.9 to 2.3 eV too high. Nine of the alloy channels weren't compared, SiGe among them. The channel's gap, which the barrier for electrons subtracts, is unchecked, as are the density, the permittivity and the bonds.", "properties": {}}, "caveats": ["By our own rule, a cell is partly crystallised if its cations' strongest Bragg peak is over half a perfect crystal's. Glassy ones have 0.15 to 0.4 of it, and some lie between.", "The hybrid's gaps of these glasses can miss those of real films by about 2 eV either way. Silica's is 9.9 eV against a measured 8.9 (Afanas'ev and Stesmans, 2000)."], "quench_ps": 13.8, "partly_crystallised": false, "density_g_cm3": 3.38, "optical_permittivity_zz": 3.505, "gap_ev": {"r2scan": 3.876, "hse06": 4.936, "dielectric_dependent_pbe0": 6.007, "dielectric_dependent_pbe0_with_vibrations": 5.804}, "cations": {"Al": {"anions_around": 4.618, "median_bond_angstrom": 1.846}, "Sc": {"anions_around": 6.2, "median_bond_angstrom": 2.148}}, "largest_force_left_ev_angstrom": 0.021, "structure_from_learned_potential": {"lattice_angstrom": [[10.995, 0.0, 0.0], [0.0, 10.995, 0.0], [0.0, 0.0, 10.995]], "sites_fractional": [["O", 0.7707, 0.0109, 0.4699], ["O", 0.2687, 0.2259, 0.0216], ["N", 0.1992, 0.983, 0.0803], ["O", 0.9589, 0.0308, 0.6758], ["O", 0.8086, 0.2478, 0.6084], ["O", 0.1562, 0.4496, 0.8763], ["O", 0.1471, 0.8345, 0.8434], ["Sc", 0.5597, 0.4831, 0.1668], ["Sc", 0.4465, 0.694, 0.395], ["O", 0.3333, 0.2742, 0.4154], ["O", 0.117, 0.797, 0.2722], ["N", 0.6503, 0.7456, 0.3774], ["O", 0.4967, 0.5289, 0.7707], ["N", 0.6683, 0.7796, 0.8625], ["Al", 0.8064, 0.3071, 0.447], ["O", 0.7627, 0.2173, 0.3208], ["Al", 0.5091, 0.357, 0.7499], ["Al", 0.244, 0.8885, 0.2201], ["Sc", 0.9337, 0.2448, 0.2351], ["Sc", 0.1824, 0.6576, 0.8849], ["O", 0.2105, 0.705, 0.0841], ["Sc", 0.5565, 0.9888, 0.6122], ["Sc", 0.5868, 0.1347, 0.0903], ["Al", 0.0285, 0.0062, 0.0712], ["Al", 0.7656, 0.8407, 0.47], ["Sc", 0.8734, 0.6725, 0.8516], ["Al", 0.3819, 0.9571, 0.412], ["O", 0.8419, 0.6231, 0.4397], ["O", 0.4992, 0.0725, 0.9473], ["Al", 0.1345, 0.1045, 0.3884], ["Al", 0.1849, 0.9765, 0.9074], ["Al", 0.0266, 0.8606, 0.71], ["O", 0.9112, 0.0696, 0.1592], ["O", 0.0234, 0.6889, 0.7172], ["Sc", 0.0346, 0.5265, 0.3484], ["Sc", 0.7759, 0.3401, 0.955], ["Al", 0.6636, 0.7165, 0.0185], ["O", 0.8729, 0.8334, 0.3257], ["O", 0.9203, 0.8208, 0.5513], ["N", 0.2692, 0.6101, 0.6763], ["Al", 0.6671, 0.0907, 0.3659], ["O", 0.0347, 0.9798, 0.4232], ["Al", 0.8359, 0.9204, 0.1858], ["N", 0.2632, 0.0279, 0.3187], ["O", 0.889, 0.4529, 0.8526], ["Al", 0.2405, 0.053, 0.6418], ["O", 0.3704, 0.727, 0.88], ["O", 0.3927, 0.8434, 0.2754], ["O", 0.8238, 0.1908, 0.8572], ["Al", 0.9244, 0.6513, 0.5837], ["Al", 0.2751, 0.3709, 0.9479], ["O", 0.0168, 0.6345, 0.9842], ["Al", 0.9227, 0.049, 0.5187], ["Al", 0.3683, 0.1551, 0.9013], ["O", 0.3988, 0.3088, 0.8567], ["O", 0.4258, 0.3716, 0.6132], ["O", 0.0688, 0.6653, 0.4755], ["O", 0.6346, 0.3063, 0.0693], ["Al", 0.1403, 0.5616, 0.5849], ["O", 0.5646, 0.5854, 0.0138], ["O", 0.7159, 0.429, 0.5071], ["Al", 0.0306, 0.4143, 0.7878], ["Al", 0.4044, 0.5315, 0.6048], ["O", 0.6922, 0.8407, 0.6179], ["O", 0.9054, 0.3747, 0.0925], ["O", 0.8963, 0.8532, 0.8118], ["O", 0.1588, 0.435, 0.4716], ["Al", 0.6807, 0.5728, 0.4411], ["Al", 0.9157, 0.5335, 0.0662], ["O", 0.6934, 0.5402, 0.2734], ["O", 0.4368, 0.6195, 0.2212], ["O", 0.6838, 0.0122, 0.2125], ["O", 0.6664, 0.347, 0.7894], ["O", 0.3577, 0.5461, 0.4479], ["Sc", 0.489, 0.8813, 0.9012], ["O", 0.9608, 0.1884, 0.4438], ["Al", 0.4454, 0.5889, 0.9126], ["O", 0.5507, 0.1912, 0.663], ["Al", 0.2921, 0.4269, 0.3652], ["O", 0.0389, 0.0566, 0.9184], ["O", 0.3381, 0.507, 0.0088], ["Sc", 0.8002, 0.4348, 0.6748], ["O", 0.5488, 0.6052, 0.5476], ["O", 0.9278, 0.3879, 0.3638], ["O", 0.3836, 0.0648, 0.5557], ["Sc", 0.0547, 0.3024, 0.5541], ["O", 0.9617, 0.8608, 0.0897], ["Al", 0.0533, 0.7318, 0.1276], ["O", 0.1658, 0.1563, 0.5449], ["O", 0.0465, 0.261, 0.7454], ["Al", 0.4432, 0.2269, 0.5371], ["O", 0.7415, 0.7827, 0.1502], ["Al", 0.7512, 0.8915, 0.7676], ["O", 0.7854, 0.6212, 0.6841], ["O", 0.5532, 0.2074, 0.4117], ["N", 0.9914, 0.4747, 0.6307], ["O", 0.1183, 0.1966, 0.2448], ["O", 0.3678, 0.8215, 0.5045], ["O", 0.4805, 0.8577, 0.7139], ["O", 0.166, 0.9078, 0.6264], ["Al", 0.2974, 0.5869, 0.1512], ["Al", 0.0242, 0.8206, 0.408], ["Al", 0.7901, 0.6844, 0.2793], ["Al", 0.9647, 0.1347, 0.7998], ["O", 0.6863, 0.0326, 0.7454], ["Al", 0.2538, 0.1264, 0.1651], ["O", 0.4229, 0.3912, 0.2455], ["N", 0.2867, 0.0528, 0.8032], ["Sc", 0.3055, 0.795, 0.6773], ["O", 0.9444, 0.6207, 0.2049], ["O", 0.7864, 0.6004, 0.0035], ["Sc", 0.5745, 0.8576, 0.2375], ["Sc", 0.6074, 0.6971, 0.7011], ["Al", 0.7073, 0.1917, 0.7276], ["O", 0.5386, 0.8287, 0.0611], ["O", 0.5468, 0.978, 0.4086], ["Al", 0.4429, 0.247, 0.303], ["O", 0.4316, 0.1457, 0.1817], ["O", 0.1976, 0.5013, 0.2472]]}, "structure_after_r2scan": {"lattice_angstrom": [[11.003, 0.082, -0.046], [0.082, 11.061, 0.085], [-0.046, 0.085, 10.891]], "sites_fractional": [["O", 0.7765, 0.0096, 0.4654], ["O", 0.2703, 0.2244, 0.0209], ["N", 0.2003, 0.9828, 0.082], ["O", 0.9598, 0.0316, 0.6728], ["O", 0.8101, 0.2532, 0.6], ["O", 0.1552, 0.4471, 0.8777], ["O", 0.1453, 0.8351, 0.8463], ["Sc", 0.559, 0.4853, 0.1663], ["Sc", 0.4381, 0.6934, 0.3944], ["O", 0.3339, 0.2747, 0.4162], ["O", 0.122, 0.7936, 0.2698], ["N", 0.6542, 0.7475, 0.3793], ["O", 0.4969, 0.5281, 0.7699], ["N", 0.6698, 0.7817, 0.8619], ["Al", 0.7837, 0.3167, 0.4431], ["O", 0.7588, 0.2184, 0.3202], ["Al", 0.5108, 0.356, 0.7499], ["Al", 0.2441, 0.8924, 0.2246], ["Sc", 0.9342, 0.2395, 0.2412], ["Sc", 0.1754, 0.6555, 0.8792], ["O", 0.2075, 0.6971, 0.0753], ["Sc", 0.5582, 0.9929, 0.6128], ["Sc", 0.5874, 0.1383, 0.0904], ["Al", 0.0295, 0.006, 0.0725], ["Al", 0.7689, 0.8417, 0.4705], ["Sc", 0.8702, 0.6749, 0.8526], ["Al", 0.3841, 0.9586, 0.4135], ["O", 0.8471, 0.618, 0.4387], ["O", 0.5015, 0.0725, 0.9486], ["Al", 0.1323, 0.1044, 0.3889], ["Al", 0.1855, 0.9748, 0.9089], ["Al", 0.0268, 0.8598, 0.7119], ["O", 0.9108, 0.0681, 0.1601], ["O", 0.022, 0.6886, 0.7251], ["Sc", 0.0254, 0.5216, 0.3533], ["Sc", 0.7784, 0.3399, 0.9558], ["Al", 0.6629, 0.7163, 0.0191], ["O", 0.8757, 0.8309, 0.3253], ["O", 0.9229, 0.8174, 0.5522], ["N", 0.2671, 0.6095, 0.6807], ["Al", 0.6682, 0.0898, 0.3654], ["O", 0.0443, 0.9699, 0.4236], ["Al", 0.8375, 0.9192, 0.1846], ["N", 0.2644, 0.0305, 0.3201], ["O", 0.8891, 0.4511, 0.8521], ["Al", 0.2414, 0.0522, 0.643], ["O", 0.3723, 0.7286, 0.8751], ["O", 0.3947, 0.8462, 0.2758], ["O", 0.8246, 0.191, 0.8558], ["Al", 0.9298, 0.6485, 0.5865], ["Al", 0.2776, 0.3697, 0.9479], ["O", 0.013, 0.6332, 0.9833], ["Al", 0.9295, 0.0411, 0.5123], ["Al", 0.3689, 0.154, 0.9011], ["O", 0.3999, 0.307, 0.8562], ["O", 0.4252, 0.3741, 0.6127], ["O", 0.072, 0.6618, 0.4742], ["O", 0.6354, 0.3084, 0.0678], ["Al", 0.1485, 0.5543, 0.5791], ["O", 0.5629, 0.5891, 0.0137], ["O", 0.7029, 0.4367, 0.509], ["Al", 0.0309, 0.4133, 0.7868], ["Al", 0.4045, 0.5336, 0.6094], ["O", 0.6938, 0.8451, 0.6179], ["O", 0.9049, 0.3756, 0.0978], ["O", 0.8964, 0.8551, 0.8128], ["O", 0.1546, 0.4274, 0.4697], ["Al", 0.6795, 0.5815, 0.4408], ["Al", 0.9155, 0.5327, 0.0677], ["O", 0.6931, 0.5439, 0.2729], ["O", 0.4321, 0.6196, 0.2218], ["O", 0.6846, 0.0125, 0.2119], ["O", 0.6693, 0.3489, 0.7868], ["O", 0.3446, 0.5489, 0.453], ["Sc", 0.4872, 0.8836, 0.901], ["O", 0.9733, 0.1733, 0.4289], ["Al", 0.4438, 0.5894, 0.9106], ["O", 0.5507, 0.1953, 0.6671], ["Al", 0.29, 0.4269, 0.3662], ["O", 0.0396, 0.0565, 0.9179], ["O", 0.3422, 0.5029, 0.0086], ["Sc", 0.8008, 0.4389, 0.6743], ["O", 0.5423, 0.6111, 0.5458], ["O", 0.9213, 0.3811, 0.3788], ["O", 0.3853, 0.0658, 0.5579], ["Sc", 0.0413, 0.2984, 0.5489], ["O", 0.9637, 0.8613, 0.0894], ["Al", 0.0553, 0.7298, 0.1254], ["O", 0.165, 0.1575, 0.5472], ["O", 0.0411, 0.2616, 0.7432], ["Al", 0.441, 0.229, 0.54], ["O", 0.7434, 0.784, 0.1486], ["Al", 0.7518, 0.8943, 0.7681], ["O", 0.7845, 0.6228, 0.6819], ["O", 0.5553, 0.2074, 0.4167], ["N", 0.9931, 0.478, 0.6293], ["O", 0.1188, 0.1974, 0.2397], ["O", 0.3653, 0.8221, 0.5044], ["O", 0.4825, 0.8606, 0.7116], ["O", 0.1673, 0.9083, 0.6304], ["Al", 0.2946, 0.5828, 0.1493], ["Al", 0.0281, 0.8148, 0.4059], ["Al", 0.7934, 0.6844, 0.2785], ["Al", 0.9644, 0.1337, 0.7973], ["O", 0.6902, 0.0362, 0.7427], ["Al", 0.2538, 0.1268, 0.1656], ["O", 0.4249, 0.3943, 0.2495], ["N", 0.2894, 0.0493, 0.8059], ["Sc", 0.3063, 0.7942, 0.6803], ["O", 0.9448, 0.6205, 0.2056], ["O", 0.7845, 0.5989, 0.0045], ["Sc", 0.576, 0.8586, 0.2383], ["Sc", 0.6064, 0.7035, 0.699], ["Al", 0.7104, 0.1947, 0.7253], ["O", 0.5381, 0.8274, 0.0614], ["O", 0.5487, 0.9791, 0.4101], ["Al", 0.4445, 0.249, 0.305], ["O", 0.434, 0.1488, 0.1842], ["O", 0.1945, 0.5, 0.2467]]}, "run_times": ["r²SCAN and HSE06 on the channel's crystal in our DFT code (8 atoms): 49 s on 16 vCPUs (AMD EPYC).", "melt and quench of the insulator on the channel with PET-MAD, 10 runs (245 atoms): 1,205 to 2,861 s each on 16 vCPUs (AMD EPYC).", "r²SCAN relaxation of the stack in our DFT code, 10 runs (245 atoms): 169 to 344 s each on 16 vCPUs (AMD EPYC, Intel Xeon).", "melt, quench and vibrations of the glass with PET-MAD, on its energy's gradient, 6 runs (119 atoms): 4,510 to 4,880 s each on 4 vCPUs (Intel Xeon).", "r²SCAN relaxation of the glass in our DFT code, 6 runs (119 atoms): 80 to 255 s each on 16 vCPUs (AMD EPYC).", "levels of the glass in our DFT code, once with HSE06 and twice with dielectric-dependent PBE0, 6 runs (119 atoms): 183 to 265 s each on 16 vCPUs (AMD EPYC)."]}